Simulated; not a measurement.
{"formula": "WPt8Zn2", "space_group": "C2/m", "property": "electric field gradients and quadrupole couplings", "method": {"name": "r²SCAN", "program": "dft", "known_error": "These runs use's own PAW data, which differ from the ground state's."}, "notes": ["The gradients are for atoms at rest. Vzz is the tensor's principal value of largest size. A coupling is the size of eQVzz/h, for the isotope's tabulated quadrupole moment Q (Stone, IAEA, INDC(NDS)-0833, 2021). A site's number counts its element's sites in the structure's order.", "Spin–orbit coupling is left out, which can move the gradients at and beside W and Pt. In our tests it moved some heavy elements' by next to nothing, and Bi's in Bi₂Se₃ by over half."], "caution": "Some of these results are doubtful; see the notes after them.", "structure": {"cell": {"a": 14.015, "b": 3.948, "c": 6.215, "beta": 106.76}, "sites": [["W", "2a", 0, 0, 0], ["Pt", "4i", 0.098, 0, 0.4483], ["Pt", "4i", 0.1815, 0, 0.9224], ["Pt", "4i", 0.3631, 0, 0.8186], ["Pt", "4i", 0.4553, 0, 0.2733], ["Zn", "4i", 0.2788, 0, 0.3634]], "relaxed_in": "r²SCAN", "starting_structure": "a calculated one from the Alexandria database"}, "values": {"sites": {"W": {"Vzz_1e21_V_per_m2": -4.15, "asymmetry": 0.24}, "Pt1": {"Vzz_1e21_V_per_m2": 7.83, "asymmetry": 0.73, "Vzz_axis": "at 49° to its shortest bond (to Zn)"}, "Pt2": {"Vzz_1e21_V_per_m2": 3.03, "asymmetry": 0.67, "Vzz_axis": "at 47° to its shortest bond (to Zn)"}, "Pt3": {"Vzz_1e21_V_per_m2": -13.8, "asymmetry": 0.48, "Vzz_axis": "at 40° to its shortest bond (to Zn)"}, "Pt4": {"Vzz_1e21_V_per_m2": -6.46, "asymmetry": 0.27, "Vzz_axis": "at 40° to its shortest bond (to Zn)"}, "Zn": {"Vzz_1e21_V_per_m2": -1.92, "asymmetry": 0.28, "isotope": "67Zn", "quadrupole_coupling_size_MHz": 5.66, "highest_NQR_line_MHz": 1.67}}}, "ground_state": {"method": "r²SCAN", "program": "dft", "energy_above_hull_meV_per_atom": 53, "magnetic_order": "none"}, "notes_on_the_results": {"notes": ["By Löwdin's projections in the DFT code, Pt1's d orbitals hold 9.11 electrons, and dxy + dx²−y² − (dxz + dyz)/2 − dz² is +0.02, with z along the axis of Vzz; Pt3's d orbitals hold 9.03 electrons, and dxy + dx²−y² − (dxz + dyz)/2 − dz² is −0.04, with z along the axis of Vzz; Pt4's d orbitals hold 8.99 electrons, and dxy + dx²−y² − (dxz + dyz)/2 − dz² is −0.09, with z along the axis of Vzz. These counts move charge from anions to cations, so they compare only between sites with like neighbours, and to about 0.03 electron. A positive imbalance makes Vzz more positive, but uneven p orbitals, which aren't counted, often outweigh it.", "The gradient at Pt1, Pt2, Pt3 and Pt4 is what is left of large parts that cancel.", "At W and Zn, a coarser mesh of k-points may change the gradient by up to a quarter, or by 0.04 × 10²¹ V/m² where it is small.", "We haven't compared a gradient at W, Pt1, Pt2, Pt3 and Pt4 with measurement, so the known error doesn't cover it."]}, "run_times": {"this_property": ["r²SCAN single point with electric field gradients (11 atoms, 1,250 k-points): 4.2 min on 16 vCPUs (Intel Xeon).", "r²SCAN single point with electric field gradients on a coarser k-mesh as a check (11 atoms, 600 k-points): 99 s on 4 vCPUs (Intel Xeon).", "r²SCAN single point (11 atoms, 600 k-points): 24 s on 16 vCPUs (AMD EPYC).", "Together these used 80 vCPU-minutes."]}}